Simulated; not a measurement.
{"formula": "Mn2Se3S", "space_group": "P-3m1", "property": "Bader charges", "method": {"name": "r²SCAN+rVV10, with Bader's analysis of the density", "program": "our DFT code", "known_error": "In our tests on over 100 crystals, our DFT code's and VASP's mean charges of an element differed by 0.01 e in the median, and by about 0.3 e at most, in perchlorates, where our DFT code's match a calculation with all the electrons."}, "notes": ["Sites are numbered by element in the order of the structure's list, and are given only where an element's atoms differ by 0.05 e or more.", "A Bader charge is not an oxidation state: in a salt it's usually smaller, and in an alloy it also counts how the atoms share the space.", "Our own script averages the atoms' charges, and gives any maximum of the density on a bond between two like atoms of a non-metal or metalloid to those atoms.", "Electrons between the atoms, as in an electride, count as an atom's unless the density has a maximum there.", "The remaining notes are on the crystal's structure and ground state.", "Without a U, r²SCAN+rVV10 can turn an insulating sulfide or selenide with moments into a metal, as r²SCAN did GaV₄S₈ in our tests, though most such metals had no gap in HSE06 either.", "r²SCAN+rVV10 can give a metal moments that are too large, or that the real one lacks, and can choose the wrong order.", "r²SCAN's large moments on Mn made several metals' volumes over 5% too large in our tests."], "values": {"mean_charges_e": {"Mn": 1.2, "Se": -0.55, "S": -0.75}, "charges_of_unlike_sites_e": {"Mn1": 1.15, "Mn2": 1.21}, "mean_basin_volumes_Å3": {"Mn": 9.9, "Se": 26.0, "S": 23.7}}, "structure": {"cell": {"a": 7.032, "c": 5.668}, "sites": [["Mn", "1a", 0, 0, 0], ["Mn", "3e", 0.5, 0, 0], ["Se", "6i", 0.1656, 0.8344, 0.2509], ["S", "2d", "1/3", "2/3", 0.7878]], "relaxed_in": "r²SCAN+rVV10", "starting_structure": "a calculated one from the Alexandria database"}, "ground_state": {"method": "r²SCAN+rVV10", "program": "our DFT code", "energy_above_hull_meV_per_atom": 5, "magnetic_order": "ferromagnetic"}, "run_times": {"this_property": ["Our DFT code, r²SCAN+rVV10 single point with Bader charges (12 atoms, 480 k-points, spin-polarised): 47 s on 16 vCPUs (AMD EPYC)."]}}